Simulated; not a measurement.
{"material": "amorphous SiO₂/largely crystalline HfO₂ with an oxide layer of 75% Ga and 25% Nd", "family": "dipole layers between amorphous silica and largely crystalline hafnia", "design": {"dopant": "Ga", "codopant": "Nd", "share": 25}, "added_cations_1e14_per_cm2": {"Ga": 5.44, "Nd": 1.81}, "method": "Learned potentials made this structure. NEP89 quenched the two films, and PET-MAD relaxed them, and then, with every mass set to 25 u, melted the middle of the stack at 5000 K, held it at 3200 K for 4.5 ps, cooled it to 1400 K in 9 ps and then to 100 K, and relaxed it. r²SCAN in our DFT code at 500 eV (PAW, Γ point, dipole correction) then relaxed it for up to 12 steps, towards 0.12 eV/Å. Atoms tagged 0 stayed where the potentials put them, and those tagged 2 moved as one body. The undoped stacks' and crystalline oxides' values were calculated beforehand in our DFT code, with the same PAW files. A threshold shift is the vacuum step of a blank, which is the same stack with a layer of HfO₂, less this stack's. The learned potential is poor for open 4f shells, so it melted La in place of Nd, and only the DFT relaxation tells the two apart. There Nd is trivalent, with its 4f electrons held in the core, so their levels are left out of the gap.", "check_against_measurements": "This method missed its check: for six elements, differences between mean shifts were 0.32 V off, where 0.25 was allowed and predicting no change gives 0.44. That supports a large change's direction, and not its size. The other quantities are unchecked. No measured shift was compared for Ga. No measured shift was compared for Nd.", "limits": "There is no silicon channel, gate metal or fixed charge, and the layer was put at the interface by hand. The potentials have no explicit long-range electrostatics. PET-MAD's energies favour large dipoles more than r²SCAN's do, so it probably exaggerates differences between layers. The slab's free faces can set its gap. The melt's height is fixed by an assumed volume for each oxide, which the added thickness mostly repeats.", "note": "This is one small glass. Its step scatters from glass to glass by 0.6 to 1.2 V, depending on the layer, so only the mean of many is a prediction. A state's shares are as our DFT code divides it among the atoms, and another division would give other shares.", "caution": "Some of these results are doubtful; see the notes after them.", "zero_of_the_shifts": "The blank only adds HfO₂ to HfO₂, which should shift nothing, yet its vacuum step lies 0.26 ± 0.05 V from that of the stack with no layer, for an unknown cause. So the zero of these shifts is unsure by about that much, and those from the blank were mostly more negative than the measured ones. This layer's mean shift is negative from the blank and positive from the stack with no layer, so the calculation doesn't show which way it moves a threshold.", "threshold_shift_of_all_cells_V": {"mean": -0.177, "standard_error": 0.075, "cells": 128, "mean_from_the_stack_with_no_layer": 0.088}, "r2SCAN": {"vacuum_step_hafnia_less_silica_eV": -1.107, "slab_gap_eV": 4.311, "highest_filled_state_shares": {"O": 0.94, "Si": 0.03, "Hf": 0.01, "Ga": 0.01, "Nd": 0.01}, "lowest_empty_state_shares": {"O": 0.57, "Si": 0.02, "Hf": 0.16, "Ga": 0.23, "Nd": 0.03}, "threshold_shift_V": -0.715, "largest_force_left_eV_per_angstrom": 0.107, "dopants": {"Ga": {"effective_coordination_number": 4.35, "oxygen_bond_angstrom": 1.903, "share_of_its_oxygens_on_Si": 0.16, "share_of_its_oxygens_on_Hf": 0.68}, "Nd": {"effective_coordination_number": 5.71, "oxygen_bond_angstrom": 2.417, "share_of_its_oxygens_on_Si": 0.38, "share_of_its_oxygens_on_Hf": 0.62}}, "Si_O_Si_bridges": 44, "oxygens_on_one_Si": 8, "O_O_bonds": 0}, "structure_from_the_learned_potentials": {"cell_angstrom": [10.5, 10.5, 29.0], "elements": "O O Si O O O O O O Si Si Si Si O O Si O Si O O O Si Si O O Si O O Si O O O O Si O Si Si O O Si O O O O O O O O Si O O O Si O O O O Si Si Si Si O Si Si O O O O O Si O O Hf O O Hf O Hf Hf O O O Hf Hf O O Hf O Hf O Hf O O O Hf O Hf O O O O O Hf O O O O O O O O O O O O O O O O Hf O O Hf Hf O O O Hf O O Hf Hf O O O Hf O O Hf Hf O Hf Hf Hf O O Ga Ga O Nd O O Ga O Nd O Ga O Ga O O O O Ga", "tags": "11001001010010001110111011101010100111100110100101100101011000010011101021212121212121112222221211111221222211121111211111121122221122221221212211111111111111111111", "positions_angstrom": [[8.218, 2.794, 12.378], [4.346, 8.42, 9.975], [0.344, 5.976, 6.287], [9.718, 9.804, 5.476], [3.056, 2.802, 12.675], [4.152, 6.838, 7.974], [7.251, 0.693, 5.36], [9.074, 4.536, 10.815], [0.529, 8.757, 7.594], [6.854, 9.949, 11.476], [0.458, 9.596, 8.966], [3.5, 6.407, 6.547], [5.689, 5.501, 11.901], [6.832, 5.11, 6.837], [0.654, 3.058, 8.019], [5.507, 4.121, 6.705], [6.893, 10.214, 9.876], [9.555, 8.685, 11.264], [7.854, 5.908, 9.095], [6.113, 8.684, 7.98], [1.712, 2.518, 10.303], [5.423, 3.276, 9.79], [8.381, 5.97, 10.626], [4.323, 5.068, 6.09], [0.384, 9.221, 12.159], [1.908, 9.527, 11.479], [4.332, 2.198, 10.38], [5.189, 3.599, 8.213], [0.512, 2.108, 9.319], [5.562, 2.706, 5.833], [7.087, 6.264, 11.527], [8.28, 10.356, 7.563], [6.645, 0.821, 12.233], [6.818, 10.139, 8.246], [4.544, 0.043, 5.443], [7.892, 4.926, 16.184], [2.946, 2.056, 11.273], [5.678, 9.003, 12.033], [9.609, 9.332, 9.8], [5.759, 1.071, 5.997], [3.595, 9.379, 7.594], [4.548, 6.658, 12.083], [7.007, 2.865, 10.017], [9.48, 6.137, 7.217], [6.254, 0.76, 16.52], [8.721, 3.647, 7.567], [3.735, 7.748, 5.585], [1.661, 9.115, 9.938], [0.486, 8.895, 5.96], [9.581, 2.126, 10.108], [9.486, 7.09, 11.07], [1.92, 6.02, 6.765], [4.563, 8.34, 8.398], [9.71, 1.625, 16.329], [1.916, 9.595, 5.515], [5.206, 4.631, 10.636], [0.292, 7.362, 5.391], [4.403, 8.158, 11.557], [7.316, 1.815, 13.315], [8.717, 0.44, 6.092], [3.476, 9.358, 5.966], [0.119, 4.393, 5.808], [10.071, 3.192, 6.802], [8.434, 3.045, 10.801], [9.642, 1.796, 6.09], [0.574, 0.648, 8.59], [2.97, 8.57, 12.202], [2.517, 0.495, 11.593], [3.652, 3.776, 15.56], [8.234, 5.179, 7.704], [8.271, 9.292, 12.016], [5.866, 0.78, 7.593], [6.626, 5.748, 22.114], [7.232, 6.444, 15.821], [4.877, 6.862, 21.823], [6.826, 8.246, 16.57], [6.625, 4.375, 23.586], [3.359, 6.902, 18.371], [1.378, 3.085, 23.214], [10.087, 0.265, 20.024], [3.128, 4.376, 23.584], [6.611, 10.273, 19.899], [8.377, 8.335, 23.209], [2.982, 1.619, 18.319], [1.38, 9.59, 21.627], [10.297, 3.057, 19.759], [8.463, 4.238, 19.474], [10.093, 5.596, 19.89], [3.126, 5.748, 22.111], [3.126, 9.625, 23.586], [10.127, 0.502, 22.11], [10.127, 4.378, 23.586], [3.127, 1.935, 23.64], [6.627, 7.185, 23.638], [1.435, 9.449, 19.48], [1.378, 4.339, 21.63], [10.054, 6.889, 18.062], [10.244, 8.281, 19.53], [1.705, 8.106, 17.892], [8.135, 9.351, 15.609], [5.798, 4.834, 13.317], [8.375, 4.34, 21.631], [8.377, 3.084, 23.213], [8.689, 0.049, 17.921], [10.127, 1.936, 23.638], [3.126, 7.184, 23.636], [4.877, 1.613, 21.823], [10.127, 7.188, 23.637], [6.604, 4.985, 19.879], [3.026, 3.038, 19.818], [3.181, 8.309, 19.865], [8.375, 9.589, 21.626], [3.571, 1.265, 15.473], [3.128, 0.372, 19.994], [8.438, 1.146, 14.286], [4.456, 5.32, 17.804], [8.376, 6.864, 21.822], [3.15, 5.589, 19.959], [8.098, 7.882, 18.215], [4.766, 4.179, 19.382], [5.2, 7.987, 18.224], [8.175, 2.612, 18.509], [9.982, 1.603, 18.368], [6.626, 0.499, 22.113], [0.747, 1.544, 14.11], [1.169, 3.865, 14.991], [10.126, 9.628, 23.579], [1.378, 8.335, 23.21], [4.876, 9.586, 21.629], [1.378, 1.616, 21.823], [8.47, 9.439, 19.502], [1.378, 4.234, 19.508], [4.878, 4.337, 21.628], [6.628, 1.935, 23.639], [6.628, 9.626, 23.585], [4.877, 8.332, 23.212], [1.575, 3.034, 17.697], [8.377, 1.616, 21.822], [3.126, 0.499, 22.114], [5.324, 2.434, 16.004], [1.376, 6.865, 21.821], [4.764, 9.56, 19.42], [10.126, 5.75, 22.114], [4.878, 3.084, 23.212], [10.316, 7.522, 16.142], [5.068, 8.561, 15.571], [2.432, 2.482, 14.372], [2.088, 4.541, 16.427], [1.26, 0.438, 18.11], [4.902, 5.773, 15.098], [2.79, 6.398, 16.044], [1.32, 5.563, 17.923], [1.606, 7.778, 16.02], [4.789, 2.593, 18.075], [10.322, 10.037, 14.612], [8.865, 4.226, 15.128], [8.008, 0.659, 16.195], [6.505, 4.102, 16.348], [10.09, 2.856, 14.959], [3.943, 10.332, 17.7], [8.736, 5.238, 17.606], [6.138, 2.374, 14.207], [2.115, 9.33, 15.235], [3.825, 9.927, 15.845]]}, "structure_after_r2SCAN": {"cell_angstrom": [10.5, 10.5, 29.0], "elements": "O O Si O O O O O O Si Si Si Si O O Si O Si O O O Si Si O O Si O O Si O O O O Si O Si Si O O Si O O O O O O O O Si O O O Si O O O O Si Si Si Si O Si Si O O O O O Si O O Hf O O Hf O Hf Hf O O O Hf Hf O O Hf O Hf O Hf O O O Hf O Hf O O O O O Hf O O O O O O O O O O O O O O O O Hf O O Hf Hf O O O Hf O O Hf Hf O O O Hf O O Hf Hf O Hf Hf Hf O O Ga Ga O Nd O O Ga O Nd O Ga O Ga O O O O Ga", "tags": "11001001010010001110111011101010100111100110100101100101011000010011101021212121212121112222221211111221222211121111211111121122221122221221212211111111111111111111", "positions_angstrom": [[8.286, 2.736, 12.368], [4.326, 8.469, 9.964], [0.344, 5.976, 6.287], [9.718, 9.804, 5.476], [3.119, 2.706, 12.659], [4.152, 6.838, 7.974], [7.251, 0.693, 5.36], [9.065, 4.502, 10.783], [0.529, 8.757, 7.594], [6.846, 9.925, 11.469], [0.458, 9.596, 8.966], [3.5, 6.407, 6.547], [5.662, 5.474, 11.907], [6.832, 5.11, 6.837], [0.654, 3.058, 8.019], [5.507, 4.121, 6.705], [6.884, 10.209, 9.873], [9.541, 8.652, 11.246], [7.846, 5.904, 9.094], [6.113, 8.684, 7.98], [1.721, 2.517, 10.303], [5.431, 3.232, 9.784], [8.369, 5.937, 10.629], [4.323, 5.068, 6.09], [0.373, 9.182, 12.157], [1.898, 9.487, 11.46], [4.337, 2.132, 10.326], [5.189, 3.599, 8.213], [0.524, 2.105, 9.316], [5.562, 2.706, 5.833], [7.087, 6.203, 11.548], [8.28, 10.356, 7.563], [6.675, 0.798, 12.232], [6.818, 10.139, 8.246], [4.544, 0.043, 5.443], [7.95, 4.692, 16.183], [2.965, 2.007, 11.237], [5.654, 8.999, 12.032], [9.607, 9.326, 9.796], [5.759, 1.071, 5.997], [3.595, 9.379, 7.594], [4.525, 6.63, 11.958], [7.014, 2.82, 10.009], [9.48, 6.137, 7.217], [6.326, 0.485, 16.39], [8.721, 3.647, 7.567], [3.735, 7.748, 5.585], [1.646, 9.067, 9.927], [0.486, 8.895, 5.96], [9.591, 2.102, 10.086], [9.484, 7.057, 11.05], [1.92, 6.02, 6.765], [4.563, 8.34, 8.398], [9.844, 1.287, 16.285], [1.916, 9.595, 5.515], [5.214, 4.558, 10.66], [0.292, 7.362, 5.391], [4.39, 8.149, 11.534], [7.412, 1.743, 13.309], [8.717, 0.44, 6.092], [3.476, 9.358, 5.966], [0.119, 4.393, 5.808], [10.071, 3.192, 6.802], [8.442, 3.005, 10.788], [9.642, 1.796, 6.09], [0.574, 0.648, 8.59], [2.958, 8.543, 12.198], [2.503, 0.453, 11.535], [3.737, 3.545, 15.537], [8.234, 5.179, 7.704], [8.243, 9.227, 11.984], [5.866, 0.78, 7.593], [6.654, 5.391, 22.095], [7.334, 6.223, 15.788], [4.905, 6.505, 21.804], [6.97, 8.057, 16.484], [6.652, 4.018, 23.567], [3.39, 6.603, 18.368], [1.406, 2.728, 23.195], [10.097, -0.05, 19.994], [3.155, 4.019, 23.566], [6.634, 9.945, 19.886], [8.405, 7.978, 23.191], [3.032, 1.315, 18.308], [1.407, 9.233, 21.608], [10.34, 2.737, 19.712], [8.508, 3.939, 19.445], [10.14, 5.276, 19.872], [3.153, 5.391, 22.092], [3.154, 9.268, 23.567], [10.155, 0.145, 22.091], [10.154, 4.021, 23.568], [3.155, 1.578, 23.622], [6.655, 6.827, 23.62], [1.469, 9.145, 19.468], [1.406, 3.982, 21.611], [10.104, 6.605, 18.043], [10.274, 7.979, 19.507], [1.754, 7.844, 17.88], [8.306, 9.132, 15.513], [5.716, 4.826, 13.334], [8.403, 3.983, 21.612], [8.405, 2.727, 23.194], [8.654, -0.217, 17.898], [10.155, 1.579, 23.619], [3.154, 6.827, 23.617], [4.905, 1.256, 21.804], [10.155, 6.83, 23.619], [6.638, 4.652, 19.863], [3.064, 2.699, 19.821], [3.212, 7.985, 19.864], [8.403, 9.232, 21.607], [3.662, 1.017, 15.427], [3.169, 0.036, 19.968], [8.537, 1.003, 14.228], [4.465, 5.0, 17.801], [8.404, 6.507, 21.803], [3.174, 5.256, 19.943], [8.138, 7.626, 18.152], [4.799, 3.857, 19.372], [5.23, 7.677, 18.187], [8.225, 2.36, 18.407], [9.99, 1.278, 18.353], [6.654, 0.142, 22.094], [0.869, 1.359, 14.086], [1.235, 3.666, 15.009], [10.154, 9.271, 23.56], [1.406, 7.978, 23.191], [4.904, 9.229, 21.61], [1.406, 1.259, 21.804], [8.494, 9.141, 19.474], [1.424, 3.92, 19.483], [4.906, 3.98, 21.609], [6.655, 1.577, 23.62], [6.655, 9.268, 23.566], [4.905, 7.975, 23.193], [1.7, 2.779, 17.661], [8.404, 1.258, 21.803], [3.154, 0.142, 22.095], [5.393, 2.196, 15.993], [1.404, 6.507, 21.802], [4.796, 9.225, 19.396], [10.154, 5.393, 22.095], [4.906, 2.726, 23.193], [10.381, 7.225, 16.14], [5.167, 8.296, 15.542], [2.532, 2.318, 14.349], [2.19, 4.3, 16.435], [1.298, 0.159, 18.111], [5.018, 5.555, 15.271], [2.886, 6.18, 16.08], [1.362, 5.286, 17.909], [1.659, 7.525, 16.014], [4.847, 2.287, 18.056], [10.47, 9.878, 14.605], [8.92, 3.938, 15.164], [8.092, 0.423, 16.106], [6.541, 3.918, 16.386], [10.194, 2.615, 14.965], [4.011, 10.045, 17.664], [8.773, 4.992, 17.608], [6.265, 2.318, 14.232], [2.163, 9.088, 15.24], [3.913, 9.672, 15.807]]}, "notes_on_the_results": {"known_limit": "Where our DFT code holds a lanthanide's 4f shell in the core, it uses pslibrary's PAW files with an added f projector. That projector was set by agreement with VASP, so a repeat in VASP isn't wholly independent. "}, "run_times": ["melt and quench of 2 cells with the learned potential PET-MAD, 64 runs (164 atoms): 2,640 to 5,559 s each on 4 vCPUs (AMD EPYC, Intel Xeon).", "r²SCAN relaxation in our DFT code, 128 runs (164 atoms): 117 to 1,167 s each on 16 vCPUs (AMD EPYC, Intel Xeon).", "HSE06 single point in our DFT code, 4 runs (164 atoms): 481 to 775 s each on 16 vCPUs (AMD EPYC, Intel Xeon)."]}